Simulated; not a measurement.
{"property": "capture of carriers at a defect's level", "host": "diamond", "formula": "C", "space_group": "Fd-3m", "defect": "Si on a site of C next to Si on a site of C", "symbol": "Si_C–Si_C", "level": "(-1/-2)", "series": ["Capture at the levels of Si_C–Si_C in diamond", "Capture at the (-1/-2) level of Si_C in diamond, alone and with a neighbouring defect"], "method": "Every value is calculated by DFT, and not measured, in our plane-wave PAW DFT code. Each is under its method's name: the screened hybrid HSE06; DD-r²SCAN, which is r²SCAN with a share of 1/ε∞ = 0.173 of unscreened exact exchange; the middle-range hybrid HISS; or plain r²SCAN, whose gap is too narrow. The cell has 216 sites, on r²SCAN's lattice, with a shifted 2×2×2 k-mesh and smooth cutoffs centred on 390 eV (HSE06, DD-r²SCAN, HISS and r²SCAN). Each charge's start came from a search of many sites, shapes and spins in r²SCAN and HSE06, on an earlier build. HSE06 relaxed those starts. To find two states that a downhill path joins, one charge's structure is then given the other charge and relaxed. Each method relaxed both states at those spins, and followed each along the line through the minima, with closed shells kept unpolarised. Lower electronic states were searched for at both minima's structures, and not at the other points. The points take a looser SCF tolerance than the default, which moved a test's energy by under 0.2 meV. Where the carrier leaves its orbital on the defect, the difference of the two curves is extended as a straight line. Levels have Kumagai and Oba's correction (Phys. Rev. B 89, 195205), and count from that method's own band edges. Cross-sections follow Alkauskas, Yan and Van de Walle (Phys. Rev. B 90, 075202), on each method's anharmonic curves. All take HSE06's electron–phonon coupling with the bands within 26 meV of the edge, uncorrected for the cell's charge, and a point charge's Sommerfeld factor at HSE06's harmonic mean mass. That analysis is by our own code. There is no spin–orbit coupling, dispersion term, vibrational entropy or narrowing of the gap by vibrations.", "lab_check": {"result": "This kind missed most of the marks that were set before it was compared with measurements. Only its levels passed. The figures are HSE06's, mostly for Si, Ge and GaN, and no gate oxide or silicon nitride was checked.", "levels": "Passed in HSE06 and DD-r²SCAN, and missed in the other two. 55 of 57 were found, and missed by 0.13 eV on average (10% of the gap), and by up to 0.67. DD-r²SCAN's missed by 0.13, HISS's by 0.18 and r²SCAN's by 0.28. Differences within a host missed by 0.14 eV, which is 90% of their mean size, though those over 0.2 eV had the right sign in 93% of pairs. The only three in oxides (Ga₂O₃ and ZnO) were all about 0.4 eV too shallow (34 to 71% of their depth). HSE06's gaps of GaN and AlN are 8% too narrow, and the other hybrids' 5 to 16% too wide. Oxides' gaps may be further off.", "relaxation_energies": "Missed. 20 were too large by 0.17 eV on average (53% of the measured mean), as an offset and not a factor, and the other hybrids' were larger still. In GaN about 0.07 eV of that comes from how the measured ones are defined. Changes within a host were good to 28%, and those over 0.1 eV had the right sign in 96% of pairs. Ten phonon energies were 37% too low, largely as they leave out the ions beyond the cell.", "light": "Missed. All 16 energies were too low, by 0.45 eV on average (17%; DD-r²SCAN's missed by 12% and HISS's by 11%) and by up to 1.3 in ZnO, though changes over 0.2 eV within a host all had the right sign. Ten widths in GaN were within 11% on average, but their order was unreliable.", "cross_sections": "Missed badly. 30 of 44 got a value. The 16 that release under three times their relaxation energy were off by a median factor of 10, and by up to 10⁵. The other 14 were off by a median factor of about 6,000, and by up to 10¹⁰ or more, nearly all too low, as were all 7 at attractive centres.", "barriers": "Missed. The cross-sections' own had a value for only 11, which missed by 0.02 eV on average, or as much as their size. Of the 16 classical barriers on the curves, 8 were under 0.1 eV, and the rest were 0.12 to 2.3 eV. So a high barrier or a small cross-section here doesn't show that the real capture is slow."}, "known_error": "A random sample, of 69 levels of 25 defects, was repeated in HSE06 in a cell about twice as large, at one k-point. In gaps over 2 eV the levels moved by 0.3% of the gap on average, the relaxation energies by 1.5% of their mean and the barriers by 5% of theirs. In narrower gaps those were 1.3%, 7% and 27%, the last mostly in a few cases. Cross-sections typically moved under twofold, but at worst by over 10⁵ (in Ge). By the later, fuller set of those repeats, about one in nine distances between the minima, and one in seven Huang–Rhys factors, moved by 10% or more. Searching 26 crossings in all coordinates changed their barriers by about 20% of their mean, and lowered 5 by over 0.1 eV. In a small cell, VASP's HSE06 repeated 172 sums of the two relaxation energies to 0.3% of their mean in the wider gaps, and to 0.5% in the narrower. In one more it ended in another electronic state, and was 55% higher. A barrier that rests on an extended curve is rough. Searching 61 defects again, with three times the random moves, found a lower state at 7 of their 183 stable charges (4%).", "definitions": "Q is the mass-weighted distance along the straight line from the higher charge's minimum (x = 0) to the lower's (x = 1). A charge's relaxation energy is its energy at the other's structure above its own minimum. Its phonon energy is from the cell's curvature along Q about that minimum, and its Huang–Rhys factor counts the phonons in its relaxation. A barrier on the curves is the least classical energy at which the two states meet, with the carrier at its band's edge. Tunnelling or a crossing off the line can make a real activation energy far lower, and a repulsive centre's field adds to it. Marcus's is (released − λ)²/4λ, for the mean relaxation energy λ, where the two are within twofold. A capture is inverted if it releases more than the final charge's relaxation energy. Light's energies are vertical ones, between the level and that band's edge. They're given where they lie in the gap and both charges keep the carrier on the defect, and don't show that it glows. A width is at half height, for a Gaussian. It takes one vibration along the line for all those in the cell, and so is narrower than they would give wherever soft and stiff ones both take part. A cross-section is for direct capture by many phonons alone, into one final structure, and is the coefficient over √(3kT/m), with the density-of-states mass. It leaves out capture through excited or hydrogen-like states, other vibrations, Auger capture and light, so a real one can be far larger. The carrier is taken to be in its band, though many oxides trap holes by themselves. A host's atom between the sites, with an empty site beside it, has sometimes just swung aside by about 1 Å, with its bonds whole. A small v is a vacancy.", "notes_with_values_in_HSE06_unless_they_name_another_method": ["Some of these results are doubtful; see the notes after them."], "band_gap_eV": {"HSE06": 5.29, "DD-r²SCAN": 5.59, "HISS": 6.02, "r²SCAN": 4.36}, "level_above_valence_band_eV": {"HSE06": 3.77, "DD-r²SCAN": 3.95, "HISS": 4.15, "r²SCAN": 3.31}, "distance_between_the_minima_u½Å": {"HSE06": 0.96, "DD-r²SCAN": 0.97, "HISS": 1.0, "r²SCAN": 0.92}, "longest_move_of_an_atom_Å": {"HSE06": 0.14, "DD-r²SCAN": 0.14, "HISS": 0.14, "r²SCAN": 0.13}, "states": [{"charge": -1, "net_spin_μB": 1, "structure_in_HSE06": "One Si lies on a 4-fold site of C, with 5 C at 1.76 to 2.04 Å and 1 Si at 2.28 Å. One Si lies between the sites, with 7 C at 1.68 to 2.19 Å and 1 Si at 2.28 Å. Those two atoms are 2.28 Å apart. Of the host's other atoms, these have drawn apart: C–C from 1.54 to 2.25 Å and C–C from 1.54 to 2.44 Å.", "relaxation_energy_eV": {"HSE06": 0.33, "DD-r²SCAN": 0.37, "HISS": 0.47, "r²SCAN": 0.27}, "phonon_energy_meV": {"HSE06": 62, "DD-r²SCAN": 64, "HISS": 66, "r²SCAN": 60}, "Huang_Rhys_factor": {"HSE06": 5.3, "DD-r²SCAN": 5.8, "HISS": 7.1, "r²SCAN": 4.4}}, {"charge": -2, "net_spin_μB": 0, "structure_in_HSE06": "One Si lies on a 4-fold site of C, with 5 C at 1.77 to 1.88 Å and 1 Si at 2.30 Å. One Si lies between the sites, with 7 C at 1.72 to 2.19 Å and 1 Si at 2.30 Å. A 4-fold site of C is empty, 1.31 Å from the Si and 1.03 Å from the Si. Those two atoms are 2.30 Å apart. Of the host's other atoms, these have drawn apart: C–C from 1.54 to 2.43 Å and C–C from 1.54 to 2.43 Å.", "relaxation_energy_eV": {"HSE06": 0.58, "DD-r²SCAN": 0.61, "HISS": 0.67, "r²SCAN": 0.52}, "phonon_energy_meV": {"HSE06": 76, "DD-r²SCAN": 77, "HISS": 78, "r²SCAN": 75}, "Huang_Rhys_factor": {"HSE06": 7.6, "DD-r²SCAN": 7.9, "HISS": 8.6, "r²SCAN": 6.8}}], "electron_capture": {"reaction": "Si_C–Si_C(-1) + e⁻ → Si_C–Si_C(-2)", "centre": "repulsive", "energy_released_eV": {"HSE06": 1.52, "DD-r²SCAN": 1.64, "HISS": 1.86, "r²SCAN": 1.05}, "barrier_on_the_curves_eV": {"HSE06": 0.3, "DD-r²SCAN": 0.37, "HISS": 0.43, "r²SCAN": 0.11}, "Marcus's_barrier_eV": {"HSE06": 0.63, "DD-r²SCAN": 0.67, "HISS": 0.74, "r²SCAN": 0.28}, "emitted_light_eV": {"HSE06": 0.94, "DD-r²SCAN": 1.03, "HISS": 1.19, "r²SCAN": 0.53}, "its_width_at_0_K_eV": {"HSE06": 0.5, "DD-r²SCAN": 0.51, "HISS": 0.54}, "absorbed_light_that_frees_the_carrier_eV": {"HSE06": 1.85, "DD-r²SCAN": 2.01, "HISS": 2.33, "r²SCAN": 1.31}, "direct_multiphonon_cross_section_at_300_K_cm²": {"HSE06": 1.7e-21, "DD-r²SCAN": 6.6e-22, "HISS": 2e-22, "r²SCAN": 5.7e-20}, "its_range_among_the_hybrids_in_decades": 0.9, "in_HSE06": {"coupling_eV_per_u½Å": 0.024, "coupling_taken_at": "Si_C–Si_C(-2)", "Sommerfeld_factor_at_300_K": 0.00065, "coefficient_at_300_K_cm³_per_s": 2.9e-14, "cross_section_cm²": {"150 K": 9.5e-23, "450 K": 1.1e-20}, "its_activation_energy_near_300_K_eV": 0.12}}, "hole_capture": {"reaction": "Si_C–Si_C(-2) + h⁺ → Si_C–Si_C(-1)", "centre": "attractive", "energy_released_eV": {"HSE06": 3.77, "DD-r²SCAN": 3.95, "HISS": 4.15, "r²SCAN": 3.31}, "barrier_rests_on_an_extended_curve_in": "DD-r²SCAN and HISS", "barrier_on_the_curves_eV": {"HSE06": "not found, as the level stops moving", "DD-r²SCAN": "over 2.5", "HISS": "over 2.5", "r²SCAN": "not found, as the level stops moving"}, "Marcus's_barrier_eV": {"HSE06": "over 2.5", "DD-r²SCAN": "over 2.5", "HISS": "over 2.5", "r²SCAN": "over 2.5"}, "emitted_light_eV": {"HSE06": 3.45, "DD-r²SCAN": 3.57, "HISS": 3.69, "r²SCAN": 3.05}, "its_width_at_0_K_eV": {"HSE06": 0.16, "r²SCAN": 0.16}, "absorbed_light_that_frees_the_carrier_eV": {"HSE06": 4.36, "DD-r²SCAN": 4.56, "HISS": 4.83, "r²SCAN": 3.83}, "doubts_on_the_cross_section": "An attractive centre often captures much faster through its hydrogen-like states.", "direct_multiphonon_cross_section_at_300_K_cm²": {"DD-r²SCAN": "under 1e-24", "HISS": "under 1e-24"}, "in_HSE06": {"coupling_eV_per_u½Å": 0.036, "coupling_taken_at": "Si_C–Si_C(-1)", "Sommerfeld_factor_at_300_K": 32.0}}, "agreement_between_methods": {"the_level_lies": {"in the gap's upper half": "HSE06, DD-r²SCAN, HISS and r²SCAN"}, "the_lower_barrier_on_the_curves_is": {"the electron's": "DD-r²SCAN and HISS"}, "the_electron's_capture_is": {"inverted": "HSE06, DD-r²SCAN, HISS and r²SCAN"}, "the_hole's_capture_is": {"inverted": "HSE06, DD-r²SCAN, HISS and r²SCAN"}, "range_of_λ_among_the_hybrids_as_percent_of_its_mean": 23}, "atoms_in_HSE06": {"orbital_that_takes_the_carrier": "By Löwdin's projections at x = 0.5 and one k-point, which can make like atoms differ, it has 34% on C2 (mostly p), 25% on C8 (mostly p) and 6% on C1 (mostly p), and 3% on the half of the atoms that is furthest from the defect.", "bonds_and_near_distances_that_change_most_Å_from_-1_to_-2": ["C2–C8 2.25 → 2.43", "C2–Si1 2.044 → 1.879", "C8–Si2 1.933 → 1.852", "C5–Si2 1.812 → 1.852", "C7–Si2 1.837 → 1.874", "C1–Si2 1.682 → 1.717", "C2–Si2 1.750 → 1.717"], "columns": "atom | place at x = 0, in Å from the defect's middle | move to x = 1, in Å | moments at x = 0 and 1, in μB", "nearest_atoms": ["Si1 | -0.65 -0.62 0.71 | -0.03 0.03 -0.02 | 0.04 0.00", "Si2 | 0.65 0.62 -0.71 | -0.07 0.06 -0.06 | 0.05 0.00", "C1 | 0.69 -1.06 -0.53 | -0.01 0.03 0.00 | 0.02 0.00", "C2 | -1.08 0.87 -0.63 | -0.04 -0.09 0.10 | 0.30 0.00", "C3 | -1.80 -1.70 -0.07 | -0.01 -0.01 0.00 | 0.01 0.00", "C4 | 0.21 -1.64 1.92 | -0.01 0.01 -0.01 | 0.01 0.00", "C5 | 2.04 0.47 -1.86 | 0.01 0.00 -0.01 | 0.01 0.00", "C6 | -1.71 0.31 1.88 | -0.02 -0.01 0.03 | 0.02 0.00", "C7 | 1.11 1.20 0.97 | -0.01 0.01 -0.02 | 0.00 0.00", "C8 | 0.32 2.14 -1.85 | 0.05 0.01 -0.02 | 0.24 0.00"]}, "curves_in_HSE06": {"columns": "x | Q in u½Å | the cell's energy in eV above its own minimum, of Si_C–Si_C(-1) | of Si_C–Si_C(-2). Brackets mark a point that the curve leaves out, as one charge's electrons are changing their state there or before it, and a dash one that wasn't obtained.", "points": ["-2.72 | -2.61 | 1.877 | (4.542)", "-1.86 | -1.79 | 1.354 | (3.729)", "-1.19 | -1.14 | 0.588 | 2.452", "-0.58 | -0.56 | 0.144 | 1.373", "0.00 | 0.00 | 0.000 | 0.580", "0.25 | 0.24 | 0.026 | 0.334", "0.50 | 0.48 | 0.101 | 0.152", "0.75 | 0.72 | 0.213 | 0.039", "1.00 | 0.96 | 0.326 | 0.000", "1.48 | 1.42 | 0.526 | 0.152", "1.94 | 1.86 | (0.924) | 0.619", "2.39 | 2.29 | (1.638) | 1.423", "2.84 | 2.72 | – | 2.628"]}, "repeats": {"HSE06_in_96_sites_at_one_k_point": {"level_above_valence_band_eV": 3.86, "distance_u½Å": 0.89, "relaxation_energies_eV": [0.26, 0.55], "barriers_eV": {"electron": 0.28, "hole": "not found, as the level stops moving"}, "sum_of_that_cell's_own_two_relaxation_energies_at_those_structures_eV": {"HSE06 in our DFT code": 0.804, "HSE06 in VASP 6.6.1, at 600 eV": 0.791, "the RPA on HSE06's orbitals, in our DFT code, for which one k-point is rough, above all in a narrow gap": 0.817}}, "HSE06_in_512_sites_at_one_k_point": {"level_above_valence_band_eV": 3.77, "distance_u½Å": 0.99, "relaxation_energies_eV": [0.32, 0.58], "barriers_eV": {"electron": 0.32, "hole": "not found, as the level stops moving"}, "cross_sections_at_300_K_cm²": {"electron": 2e-21}}}, "host_crystal": {"primitive_cell_Å": ["0.0000 1.7799 -1.7799", "-1.7799 -1.7799 0.0000", "0.0000 1.7799 1.7799"], "supercell_matrix": [[-3, 0, 3], [-3, 0, -3], [-3, -6, -3]], "nearest_image_Å": 10.7, "means_over_directions_in_r²SCAN": {"optical_permittivity": 5.78, "static_permittivity": 5.78}, "masses_of_one_band_and_valley_in_HSE06": {"electron": {"density_of_states": 0.48, "harmonic_mean": 0.37}, "hole": {"density_of_states": 0.61, "harmonic_mean": 0.33}}}, "notes_on_the_results": {"notes_with_values_in_HSE06_unless_they_name_another_method": ["Si_C–Si_C(-1) is never the lowest charge (a negative U), by at least 1.38 eV: 0 and -2 are equal at 5.16 eV from the valence band's edge.", "In Si_C–Si_C(-2), Si has left its site.", "In the search for starts this pair at -1 and -2 lay above its separated parts at every Fermi level, so there it isn't bound, and would last only while they can't move.", "In HSE06 and r²SCAN the level stops moving along the line before it reaches the valence band. An excited state, which an extended curve may follow, or other motions could still take it there, so this doesn't show that holes are captured slowly.", "In HSE06 and r²SCAN the carrier moves to other atoms on the way to the valence band, and the curves follow it. Its first orbital might still reach the band.", "In DD-r²SCAN and HISS the carrier changes its orbital on the defect between the minima. The curves keep to one orbital, so barriers beyond that change are less sure."]}, "run_times": ["HSE06 relaxation and search for lower electronic states in our DFT code, 3 runs (216 atoms): 22 to 31 s each on one H100.", "HSE06 in our DFT code: both charges' relaxations, the points of both curves, and the searches for lower electronic states, 3 runs (96 to 512 atoms): 59 to 311 s each on one H100.", "HSE06 relaxation of the perfect supercell, and band edges in the primitive cell, in our DFT code (216 atoms): 9 s on one H200.", "HSE06 electron–phonon couplings with the band edges in our DFT code, 2 runs (216 to 512 atoms): 113 to 353 s each on one H100.", "DD-r²SCAN in our DFT code: both charges' relaxations, the points of both curves, and the searches for lower electronic states (216 atoms): 190 s on one H100.", "DD-r²SCAN relaxation of the perfect supercell, and band edges in the primitive cell, in our DFT code (216 atoms): 15 s on one H200.", "HISS in our DFT code: both charges' relaxations, the points of both curves, and the searches for lower electronic states (216 atoms): 206 s on one H100.", "HISS relaxation of the perfect supercell, and band edges in the primitive cell, in our DFT code (216 atoms): 27 s on one H200.", "r²SCAN in our DFT code: both charges' relaxations, the points of both curves, and the searches for lower electronic states (216 atoms): 1,513 s on 32 vCPUs (Intel Xeon Platinum 8488C).", "r²SCAN relaxation of the perfect supercell, and band edges in the primitive cell, in our DFT code (216 atoms): 27 s on 32 vCPUs (Intel Xeon).", "HSE06 relaxation of the perfect supercell, and band edges in the primitive cell, in our DFT code, 2 runs (96 to 512 atoms): 13 to 14 s each on one H100.", "two points in the RPA on HSE06's orbitals in our DFT code, in the small cell, 2 runs (96 atoms): 48 to 67 s each on one H100."]}